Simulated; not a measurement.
{"formula": "BaNiMo2O8", "space_group": "R-3", "property": "orbital make-up of the electronic states", "method": {"name": "r²SCAN+U (U = 2.4 eV on Ni and 2.7 eV on Mo), with Löwdin's projections of the states", "program": "our DFT code", "known_error": "In our tests on eleven compounds of Cr to Ni, VASP's U, which acts on other orbitals than our DFT code's, gave the d states 1 to 9 points more of the valence edge, in one made the lowest empty state another band's, and moved the d states' centre up by up to 0.4 eV and the anion's p down by up to 0.6 in the five where those were compared, while another choice of orbitals often changes a share by 10 to 60% of itself."}, "notes": ["Our DFT code projects the states on free atoms' orbitals, made orthogonal by Löwdin's method, and our own script averages over energy, so counts and shares are approximate.", "A shell's centre is the mean energy of the middle 80% of its filled states, over all its element's atoms, and its marks are the means around their 10% and 90% points. Its count includes its share of the bonds, so a formally empty shell has one too.", "What a shell has below the lowest energy that is counted, as in the 2s bands of N, O and F, is left out, so its count can be short.", "Energies are from the valence-band top, and states are counted down to −12 eV, or −17 for Ba 5p. A shell may have gaps between its marks, so its centre is a mean and needn't be a level. Weight in a distant band can pull a mark far out, and the centre too.", "The U lowers the filled states of the shell that it acts on and raises the empty ones, so these figures depend on its size.", "The shares of the highest filled and the lowest empty state are means over any states that are degenerate with them. Those within 0.3 eV can differ, since a flatter band nearby can outweigh that state.", "The rest of the states lies in shells that aren't named, such as most elements' outer s, or in no orbital, as between the atoms. Most metals' empty p shells aren't projected on, so their neighbours' counts and shares take in part of that weight.", "The empty d shell of Ba is projected on for the shares, and not for the counts.", "The d shell of Ba is wide enough to take in part of the neighbours' states, so its weight in the filled states can be too high.", "These states are calculated without spin–orbit coupling, which would split Ba 5p.", "The remaining notes are on the crystal's structure and ground state.", "In our tests on oxides of divalent Mn or Ni, the gap in r²SCAN with a U was mostly too narrow, by up to 1.8 eV.", "r²SCAN+U can choose the wrong magnetic order, or give one to a crystal that really has none."], "caution": "The crystal's structure or ground state is in some doubt; see the notes after the results.", "values": {"filled_shells": {"Ba 5p": {"electrons_per_atom": 5.9, "centre_eV": -11.02, "lower_mark_eV": -11.1, "upper_mark_eV": -10.7}, "Ni 3d": {"electrons_per_atom": 8.1, "centre_eV": -2.07, "lower_mark_eV": -4.8, "upper_mark_eV": -0.4}, "Mo 4d": {"electrons_per_atom": 3.4, "centre_eV": -3.97, "lower_mark_eV": -5.0, "upper_mark_eV": -2.4}, "O 2p": {"electrons_per_atom": 4.8, "centre_eV": -2.36, "lower_mark_eV": -4.6, "upper_mark_eV": -0.7}}, "shares_within_0.3_eV_of_the_valence_band_top_percent": {"O 2p": 71, "Ni 3d": 23, "Mo 4d": 2, "Ba 5d": 1, "the rest": 3}, "shares_within_0.3_eV_of_the_conduction_band_bottom_percent": {"Mo 4d": 45, "Ni 3d": 24, "O 2p": 24, "Ba 5d": 2, "the rest": 4}, "shares_of_the_highest_filled_state_percent": {"O 2p": 73, "Ni 3d": 22, "Mo 4d": 1, "the rest": 3}, "shares_of_the_lowest_empty_state_percent": {"Mo 4d": 44, "Ni 3d": 26, "O 2p": 24, "the rest": 6}, "other_spins_edge_below_the_valence_band_top_eV": 0.33, "other_spins_edge_above_the_conduction_band_bottom_eV": 0.21, "top_and_bottom_have_opposite_spins": true}, "structure": {"cell": {"a": 5.174, "c": 22.037}, "sites": [["Ba", "3a", 0, 0, 0], ["Ni", "3b", 0, 0, 0.5], ["Mo", "6c", 0, 0, 0.2391], ["O", "6c", 0, 0, 0.3192], ["O", "18f", 0.0048, 0.3437, 0.1132]], "relaxed_in": "r²SCAN+U (U = 2.4 eV on Ni and 2.7 eV on Mo)", "starting_structure": "a calculated one from the Alexandria database"}, "ground_state": {"method": "r²SCAN+U", "program": "our DFT code", "energy_above_hull_meV_per_atom": 74, "magnetic_order": "ferromagnetic", "kind_of_order_is_decided_in_this_method": false}, "notes_on_the_results": {"notes": ["The highest energy at which Ba 5p holds most of the states is −10.90 eV, and the next band begins 5.50 eV above that.", "The remaining notes are on the crystal's structure and ground state.", "The magnetic order is undecided, since the lowest states are too close to rank with confidence."]}, "run_times": {"this_property": ["Our DFT code, r²SCAN+U single point with density of states, 2 runs (12 atoms, 6×6×6 k-mesh, 13×13×13 k-mesh for the density of states, spin-polarised): 57 to 75 s each on 16 vCPUs (AMD EPYC).", "Of these, the runs added for the analysis of the shells (methods run: r²SCAN+U) used 15 vCPU-minutes.", "Of these, the runs added for the analysis of the band edges (methods run: r²SCAN+U) used 20 vCPU-minutes.", "A calculation may also rest on runs that weren't added for it."]}}